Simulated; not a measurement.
{"formula": "Cs4AuICl2", "space_group": "I4/mmm", "property": "Mössbauer parameters", "of": {"nucleus": "197Au"}, "method": {"name": "r²SCAN+rVV10", "program": "dft", "known_error": "Those of linear gold(I) were 11 to 38% too small, and those of square-planar gold(III) up to 1.9 mm/s off, most of all where the measured one is near zero."}, "notes": ["Spin–orbit coupling is left out, which can move the gradients at and beside Au and I. In our tests it moved some heavy elements' by next to nothing, and Bi's in Bi₂Se₃ by over half.", "The line was fitted to shifts from −1.47 to +2.45 mm/s, so one outside that range may be further off.", "The remaining notes are on the crystal's structure and ground state.", "In our tests on compounds of Rh, Ir, Pd, Pt or Au with oxygen or a halogen, the gap in r²SCAN+rVV10 was typically 30 to 50% narrower than HSE06's, which may itself be too wide.", "With spin–orbit coupling a gap in r²SCAN+rVV10 is usually too narrow, so it needn't be nearer the real one than the gap without."], "structure": {"cell": {"a": 7.22, "c": 14.357}, "sites": [["Cs", "4c", 0, 0.5, 0], ["Cs", "4e", 0, 0, 0.2408], ["Au", "2a", 0, 0, 0], ["I", "2b", 0, 0, 0.5], ["Cl", "4d", 0, 0.5, 0.25]], "relaxed_in": "r²SCAN+rVV10", "starting_structure": "a calculated one from the Alexandria database"}, "values": {"sites": {"Au": {"isomer_shift_mm_per_s": null, "quadrupole_splitting_mm_per_s": 0.02, "Vzz_1e21_V_per_m2": 0.196, "asymmetry": 0, "Vzz_axis": "along c (towards a neighbouring Cs)"}}}, "ground_state": {"method": "r²SCAN+rVV10", "program": "dft", "energy_above_hull_meV_per_atom": 90, "magnetic_order": "none"}, "notes_on_the_results": {"notes": ["The parameters are for atoms at rest. Velocities are for the γ ray of 77.3 keV. The splitting has the sign of eQVzz, for the ground level's tabulated quadrupole moment Q of +547 mb (Stone, IAEA, INDC(NDS)-0833, 2021).", "At Au the isomer shift comes out as +8.92 mm/s.", "By Löwdin's projections in the DFT code, Au's d orbitals hold 9.82 electrons, and dxy + dx²−y² − (dxz + dyz)/2 − dz² is +0.01, with z along the axis of Vzz. These counts move charge from anions to cations, so they compare only between sites with like neighbours, and to about 0.03 electron. A positive imbalance makes Vzz more positive, but uneven p orbitals, which aren't counted, often outweigh it.", "The isomer shift is against a source in Pt, from the density at the nucleus by a straight line that is fitted to the measured shifts of 12 sites. It misses those by nearly a fifth of their range, so the shift isn't given as a value."]}, "run_times": {"this_property": ["r²SCAN+rVV10 single point with electric field gradients (8 atoms, 5×5×5 k-mesh): 16 s on 4 vCPUs (Intel Xeon).", "r²SCAN+rVV10 single point (8 atoms, 5×5×5 k-mesh): 20 s on 4 vCPUs (Intel Xeon).", "Together these used 2.4 vCPU-minutes."]}}